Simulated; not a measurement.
{"formula": "AgFeF4", "space_group": "Cmcm", "property": "altermagnetism and spin splitting", "method": {"name": "r²SCAN+U (U = 2.5 eV on Fe)", "program": "dft", "known_error": "Its classing of a given order agreed with a second analysis for all 137 antiferromagnets in our tests, so it is as sure as the calculated order and structure."}, "notes": ["The remaining notes are on the crystal's structure and ground state.", "In our tests on five chlorides and bromides, the gap in r²SCAN with a U was up to 1.5 eV too narrow. We have tested no fluoride, whose gap may be several eV too narrow.", "r²SCAN+U can choose the wrong magnetic order, or give one to a crystal that really has none."], "values": {"is_altermagnet": false, "largest_spin_moment_within_a_sphere_μB": 4.03, "best_other_order_less_best_altermagnet_meV_per_magnetic_atom": -54}, "structure": {"cell": {"a": 3.886, "b": 11.3, "c": 7.513}, "sites": [["Ag", "4c", 0, 0.2771, 0.25], ["Fe", "4a", 0, 0, 0], ["F", "4b", 0, 0.5, 0], ["F", "4c", 0, 0.0492, 0.25], ["F", "8f", 0, 0.1624, 0.5636]], "relaxed_in": "r²SCAN+U (U = 2.5 eV on Fe)", "starting_structure": "a calculated one, made by putting other elements into a structure from the Materials Project or the Crystallography Open Database and relaxing it with the learned potential PET-OMat"}, "ground_state": {"method": "r²SCAN+U", "program": "dft", "energy_above_hull_meV_per_atom": 11, "magnetic_order": "antiferromagnetic"}, "notes_on_the_results": {"notes": ["In the calculated order, spins are opposed in all of the Fe–Fe pairs at 3.76 Å and in all at 3.89 Å. The real crystal's pattern can be another.", "It isn't an altermagnet, since a translation takes one spin's atoms to the other's, which makes the two spins' bands the same at every k-point. Of the orders that were searched, the best altermagnet lies 54 meV per Fe higher. That compares the best order of each sort on the structure and k-points of the search's rougher runs, and so leaves out what each gains by relaxing."]}}